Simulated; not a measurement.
{"formula": "Al3Te3I", "space_group": "Pnma", "property": "lattice thermal conductivity", "of": {"temperature_K": 600}, "method": {"name": "the phonons' Boltzmann equation with three-phonon, four-phonon and isotope scattering, and wave-like tunnelling between branches, on forces from r²SCAN+rVV10", "program": "The DFT code, phono3py 4.13 and FourPhonon 1.3, with our own scripts for the force constants", "known_error": "In our test of r²SCAN+rVV10 near 300 K on 14 crystals of layers or chains, and none of molecules, it was typically a factor of 1.4 from the measured value, and mostly too high."}, "notes": ["The conductivity is a mean over directions, for the perfect lattice as it is at 0 K, whether or not that survives to this temperature.", "The force constants were fitted to the forces in 50 randomly displaced supercells, with Born charges found by perturbation theory with r²SCAN.", "The strongest bonds set the cubic forces' share, which says little of a loosely held atom.", "The carriers' medians are weighted by the heat that each mode carries, and that of the free path needn't be the product of the other two. These medians follow whichever modes still carry the heat, so more scattering can raise them.", "Branches are counted from the lowest at each wavevector.", "The phonons' mesh has 195 wavevectors, and a listed mode's share of the heat is that of all its equivalent wavevectors together. The modes nearest Γ also stand for the longer waves that the mesh misses, so their shares, and those of the lowest frequencies, depend on the mesh. The four-phonon rates are sampled at random, so the lifetime and share of a mode that is scattered mostly that way can be far off.", "Tunnelling between branches is in the conductivity, and is left out of the shares of the heat and of the medians.", "An element's sites are numbered in the order in which the structure lists them.", "Wavevectors q are in the reciprocal axes of the conventional cell.", "The values leave out spin–orbit coupling.", "The remaining notes are on the crystal's structure and ground state.", "The gap in r²SCAN+rVV10 is typically 20 to 30% too narrow, by our tests."], "caution": "Some of these results are doubtful; see the notes after them.", "structure": {"cell": {"a": 11.303, "b": 4.107, "c": 19.886}, "sites": [["Al", "4c", 0.0481, 0.25, 0.1008], ["Al", "4c", 0.1651, 0.25, 0.6324], ["Al", "4c", 0.169, 0.25, 0.9924], ["Te", "4c", 0.0923, 0.25, 0.8657], ["Te", "4c", 0.177, 0.25, 0.4996], ["Te", "4c", 0.2258, 0.25, 0.1904], ["I", "4c", 0.4521, 0.25, 0.8313]], "relaxed_in": "r²SCAN+rVV10", "starting_structure": "a measured one from the Crystallography Open Database"}, "values": {"conductivity_W_per_m_K": 1.1, "conductivity_by_axis_W_per_m_K": {"a": null, "b": 2.7, "c": null}, "isotopically_pure_conductivity_W_per_m_K": 1.1, "conductivity_in_100_nm_grains_W_per_m_K": 0.96, "frequency_below_which_heat_is_carried_in_100_nm_grains_cm-1": {"50%": 52, "90%": 98}, "percent_of_heat_by_the_lowest_three_branches_in_100_nm_grains": 25, "lattice_thermal_diffusivity_mm2_per_s": 0.91, "isochoric_heat_capacity_MJ_per_m3_K": 1.23, "heat_carriers": {"median_free_path_nm": 10, "median_speed_km_per_s": 1.3, "median_lifetime_ps": 7.2, "percent_of_heat_capacity_that_carries_half_the_heat": 3.6}, "frequency_below_which_heat_is_carried_cm-1": {"50%": 46, "90%": 93}, "percent_of_heat_by_frequency_cm-1": {"0 to 20": 16, "20 to 40": 30, "40 to 60": 17, "60 to 80": 21, "80 to 100": 10, "100 to 120": 1, "over 120": 4}, "percent_of_heat_by_branch": {"1": 11, "2": 10, "3": 8, "4": 4, "5": 7, "6": 4, "7 to 84": 56}, "modes_that_carry_the_most_heat": [{"branch": 5, "at": "q = (0, 1/13, 1/3)", "equivalent_wavevectors": 4, "frequency_cm-1": 25, "speed_km_per_s": 3.1, "lifetime_ps": 19, "percent_of_heat": 2.5}, {"branch": 3, "at": "q = (0, 1/13, 0)", "equivalent_wavevectors": 2, "frequency_cm-1": 23, "speed_km_per_s": 3.4, "lifetime_ps": 24, "percent_of_heat": 2.3}, {"branch": 5, "at": "q = (1/5, 1/13, 1/3)", "equivalent_wavevectors": 8, "frequency_cm-1": 27, "speed_km_per_s": 2.4, "lifetime_ps": 11, "percent_of_heat": 1.7}, {"branch": 1, "at": "q = (1/5, 1/13, 1/3)", "equivalent_wavevectors": 8, "frequency_cm-1": 14, "speed_km_per_s": 1.6, "lifetime_ps": 18, "percent_of_heat": 1.4}, {"branch": 1, "at": "q = (0, 1/13, 0)", "equivalent_wavevectors": 2, "frequency_cm-1": 10, "speed_km_per_s": 1.9, "lifetime_ps": 32, "percent_of_heat": 1.1}, {"branch": 2, "at": "q = (1/5, 1/13, 0)", "equivalent_wavevectors": 4, "frequency_cm-1": 15, "speed_km_per_s": 1.8, "lifetime_ps": 24, "percent_of_heat": 1.1}, {"branch": 1, "at": "q = (0, 1/13, 1/3)", "equivalent_wavevectors": 4, "frequency_cm-1": 13, "speed_km_per_s": 1.8, "lifetime_ps": 21, "percent_of_heat": 1.0}, {"branch": 25, "at": "q = (2/5, 1/13, 1/3)", "equivalent_wavevectors": 8, "frequency_cm-1": 66, "speed_km_per_s": 1.7, "lifetime_ps": 16, "percent_of_heat": 1.0}], "heat_capacity_weighted_anharmonic_linewidth_percent_of_frequency": 2.3, "cubic_forces_at_classical_thermal_displacements_percent_of_harmonic": 26, "four_phonon_percent_of_heat_carrying_phonons_scattering": 23, "tunnelling_percent_of_conductivity": 7}, "ground_state": {"method": "r²SCAN+rVV10", "program": "dft", "energy_above_hull_meV_per_atom": 0, "magnetic_order": "none"}, "notes_on_the_results": {"notes": ["The lowest value by direction isn't settled, since much of it is tunnelling between modes, which this method overestimates across weakly bound layers or chains. So only the highest counts as a value.", "The conductivity would be 41% higher without four-phonon scattering, and 8% lower in the relaxation-time approximation.", "Our own correction for the longest sound waves, which phono3py's mesh samples poorly, gives 7% of the conductivity.", "The grains' walls are taken to scatter every phonon. The conductivity in grains includes 0.08 W/(m K) of tunnelling, which was calculated again with the walls' scattering added to the modes' widths.", "Tunnelling isn't calculated again for the mean values without four-phonon scattering and with one isotope of each element, but is held at 0.08 W/(m K).", "By the fitted force constants, the lowest optical mode at Γ is 19 cm⁻¹, moving the atoms mostly along b, with 76% of its kinetic energy on Te (29% on Te2 and 28% on Te1) and 16% on Al; and the lowest mode of the waves that double the cell, at q = (0, 0, 1/2), is 12 cm⁻¹, moving the atoms mostly along b, with 66% of its kinetic energy on Te (23% on Te2 and 23% on Te1), 19% on I and 14% on Al. Under 40 cm⁻¹ the fit can be off by tens of cm⁻¹, and can hide a weak instability. A mode can be low because its atoms are heavy, so these shares needn't show which atom is held most loosely.", "A separate calculation of its harmonic spectrum, by frozen waves, found no imaginary mode at its own wavevectors."]}, "run_times": {"this_property": ["Drawing of randomly displaced supercells: 2 s on 4 vCPUs (AMD EPYC).", "r²SCAN+rVV10 single point, 54 runs: from 12 s (84 atoms, 1 k-point) to 68 s (140 atoms, 2 k-points) on 16 vCPUs, summing to 28 min.", "r²SCAN DFPT permittivity and Born charges with their ground state (28 atoms, 20 k-points, 80-point k-mesh for the density and further k-points of its own for the field's response): 6.9 min on 16 vCPUs (Intel Xeon).", "phono3py and FourPhonon, phonon Boltzmann transport with three-phonon scattering and randomly sampled four-phonon processes, after a fit of force constants to given forces (28 atoms, 195 three-phonon q-points): 7.0 min on 16 vCPUs (AMD EPYC).", "Together these used 11 vCPU-hours."]}}